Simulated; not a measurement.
{"formula": "Zr2AuIn", "space_group": "P4/mmm", "property": "electric field gradients and quadrupole couplings", "method": {"name": "r²SCAN", "program": "dft", "known_error": "These runs use's own PAW data, which differ from the ground state's."}, "notes": ["The gradients are for atoms at rest. Vzz is the tensor's principal value of largest size. A coupling is the size of eQVzz/h, for the isotope's tabulated quadrupole moment Q (Stone, IAEA, INDC(NDS)-0833, 2021).", "Spin–orbit coupling is left out, which can move the gradients at and beside Au and In. In our tests it moved some heavy elements' by next to nothing, and Bi's in Bi₂Se₃ by over half."], "caution": "Some of these results are doubtful; see the notes after them.", "values": {"sites": {"Zr": {"Vzz_1e21_V_per_m2": 3.03, "asymmetry": 0.0, "isotope": "91Zr", "quadrupole_coupling_size_MHz": 12.9, "highest_NQR_line_MHz": 3.86}, "Au": {"Vzz_1e21_V_per_m2": -18.0, "asymmetry": 0.0, "Vzz_axis": "along c", "isotope": "197Au", "quadrupole_coupling_size_MHz": 237, "highest_NQR_line_MHz": 119}, "In": {"Vzz_1e21_V_per_m2": -14.0, "asymmetry": 0.0, "isotope": "115In", "quadrupole_coupling_size_MHz": 262, "highest_NQR_line_MHz": 43.6}}}, "structure": {"cell": {"a": 3.138, "c": 8.406}, "sites": [["Zr", "2g", 0, 0, 0.2357], ["Au", "1c", 0.5, 0.5, 0], ["In", "1d", 0.5, 0.5, 0.5]], "relaxed_in": "r²SCAN", "starting_structure": "a calculated one from the Alexandria database"}, "ground_state": {"method": "r²SCAN", "program": "dft", "energy_above_hull_meV_per_atom": 23, "magnetic_order": "none"}, "notes_on_the_results": {"notes": ["By Löwdin's projections in the DFT code, Au's d orbitals hold 9.54 electrons, and dxy + dx²−y² − (dxz + dyz)/2 − dz² is +0.05, with z along the axis of Vzz. These counts move charge from anions to cations, so they compare only between sites with like neighbours, and to about 0.03 electron. A positive imbalance makes Vzz more positive, but uneven p orbitals, which aren't counted, often outweigh it.", "The gradient at Au is less sure than the known error says. Those of linear gold(I) were 11 to 38% too small, and those of square-planar gold(III) up to 1.9 mm/s off, most of all where the measured one is near zero.", "At Zr and In, a coarser mesh of k-points may change the gradient by up to a quarter, or by 0.04 × 10²¹ V/m² where it is small."]}, "run_times": {"this_property": ["r²SCAN single point with electric field gradients (4 atoms, 11,664 k-points): 42 s on 4 vCPUs (Intel Xeon).", "r²SCAN single point with electric field gradients on a coarser k-mesh as a check (4 atoms, 4,732 k-points): 43 s on 4 vCPUs (Intel Xeon).", "r²SCAN single point (4 atoms, 2,560 k-points): 22 s on 4 vCPUs (AMD EPYC).", "Together these used 7.1 vCPU-minutes."]}}